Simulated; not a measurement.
{"formula": "Rb2SrYbAs2", "space_group": "P-4m2", "property": "refractive index and optical absorption", "method": {"name": "r²SCAN with spin–orbit coupling, by independent particles, with the shift that would give HSE06's gap without the coupling, and without excitons, local fields or phonons", "program": "dft"}, "notes": ["Optical spectrum by independent particles, in the DFT code with r²SCAN and spin–orbit coupling, on the structure that r²SCAN+rVV10 relaxed, without excitons, local fields or phonons. Each transition is smeared by 0.1 eV, which limits how well an onset is placed.", "The remaining notes are on the crystal's structure and ground state.", "r²SCAN binds trivalent Yb too weakly, by about 0.6 eV for each Yb atom beyond its usual error, and divalent YbCl₂ by 0.4, in our tests against measurement.", "r²SCAN puts ytterbium's filled 4f states too high, so the real gap may be much wider than r²SCAN's.", "With spin–orbit coupling a gap in r²SCAN+rVV10 is usually too narrow, so it needn't be nearer the real one than the gap without."], "caution": "Some of these results are doubtful; see the notes after them.", "structure": {"cell": {"a": 5.232, "c": 7.964}, "sites": [["Rb", "2g", 0, 0.5, 0.377], ["Sr", "1a", 0, 0, 0], ["Yb", "1b", 0.5, 0.5, 0], ["As", "2g", 0, 0.5, 0.8103]], "relaxed_in": "r²SCAN+rVV10", "starting_structure": "a calculated one from the Open Quantum Materials Database"}, "values": {"refractive_index_at_589_nm": null, "onset_of_direct_absorption_at_1_per_μm_eV": null}, "ground_state": {"method": "r²SCAN+rVV10", "program": "dft", "energy_above_hull_meV_per_atom": 53, "magnetic_order": "none"}, "notes_on_the_results": {"notes": ["Since the unshifted direct gap with the coupling is so narrow, none of the figures in these notes is given as a value.", "Every transition is moved up by 1.30 eV, which without the coupling would make the least direct gap 1.43 eV, as in HSE06. The coupling narrows r²SCAN's least direct gap by 0.11 eV, to 0.03 eV, which the shift makes 1.32 eV. It narrows r²SCAN's band gap by 0.09 eV, and the same change turns the 1.32 eV in HSE06 into 1.23 eV.", "Averaged over polarisations, absorption reaches 1 per μm (10⁴ cm⁻¹) at 1.32 eV, which is 0.09 eV above the band gap of 1.23 eV, and 10 per μm at 1.53 eV. At 589 nm (2.10 eV) it is 15 per μm.", "The polarisations' onsets lie close together: their spread, from where one reaches 1 per μm to where all do, is 0.02 eV.", "Up to 8 eV, the mean ε₂, smoothed by 0.1 eV, has peaks of 12 at 1.7 eV, 9.1 at 5.0 eV and 8.8 at 5.8 eV.", "With the ions held, the mean permittivity is 6.96 in the static limit, for a long-wave index of 2.64 and a birefringence of 0.118. At 589 nm the mean refractive index is 1.76 (1.75 across c and 1.80 along c), with a birefringence of 0.057. That photon's energy lies above the direct gap, so the index there is the real part of a complex one, and can change fast with the wavelength. The mean index rises by 0.4510 from 656 to 486 nm, for an Abbe number of 1.7, which doesn't count, since the crystal absorbs at or near those wavelengths.", "Sunlight (AM1.5G) offers 38.5 mA/cm² above the band gap of 1.23 eV, of which a film 500 nm thick on a mirror, with no reflection at its front, absorbs 34.9 by direct transitions. With only the radiative loss of a perfect absorber with that gap, the film's efficiency would be 29.9%.", "Without the coupling, by the same functional and shift, absorption would reach 1 per μm at 1.54 eV, which is 0.22 eV above its band gap of 1.32 eV; the spread between polarisations would be 0.10 eV; at 589 nm the absorption would be 9.1 per μm and the index 2.37; the film's efficiency would be 27.2%.", "The shift exceeds the unshifted direct gap with the coupling, so the strength of the absorption near the edge is uncertain. With the coupling the unshifted direct gap is under 0.15 eV. In this sum one k-point at so narrow a gap stands for its whole cell of the mesh, or is missed, so the absorption near the edge and the permittivity can be out several times over. r²SCAN misplaces the f levels of Yb, so the transitions from or to them are unreliable.", "The remaining notes are on the crystal's structure and ground state.", "Spin–orbit coupling takes the ground state's density of states at the Fermi level from 0.00 to 2.72 per eV per atom."], "on_the_method": {"known_error": "Our tests don't cover a spectrum that fails its checks."}}, "run_times": {"this_property": ["r²SCAN single point, 2 runs (6 atoms): 5 s (36 k-points) and 19 s (245 k-points) on 4 vCPUs.", "r²SCAN single point with band energies, 2 runs (6 atoms, 100 k-points): 13 s (bands at 77 k-points) and 14 s (bands at 10 k-points) on 4 vCPUs.", "HSE06 single point with band energies (6 atoms, 64 k-points, bands at 1 k-point): 51 s on 16 vCPUs (Intel Xeon).", "r²SCAN+SOC single point with band energies (6 atoms, 64 k-points, with a search for the band edges over many further k-points): 18 s on 16 vCPUs (Intel Xeon).", "r²SCAN+SOC ground state and band symmetries (6 atoms, 144 k-points): 61 s on 16 vCPUs (Intel Xeon).", "r²SCAN+SOC single point with independent-particle optics (6 atoms, 128 k-points, 8,192-point k-mesh for the optics, 96 empty bands): 12 min on 32 vCPUs (AMD EPYC).", "r²SCAN single point with independent-particle optics (6 atoms, 128 k-points, 8,192-point k-mesh for the optics, 89 bands): 82 s on 16 vCPUs (Intel Xeon).", "r²SCAN single point with independent-particle optics (6 atoms, 150 k-points, 75-point k-mesh for the optics, 89 bands, k·p interpolation between the k-points): 27 s on 4 vCPUs (AMD EPYC).", "Together these used 7.2 vCPU-hours."]}}